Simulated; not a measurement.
{"formula": "Ba2Cu2Te2S", "space_group": "C2/m", "property": "lattice thermal conductivity", "of": {"temperature_K": 600}, "method": {"name": "the phonons' Boltzmann equation with three-phonon, four-phonon and isotope scattering, and wave-like tunnelling between branches, on forces from r²SCAN+rVV10", "program": "The DFT code, phono3py 4.13 and FourPhonon 1.3, with our own scripts for the force constants", "known_error": "In our tests near 300 K, some in PBEsol, crystals that were too anharmonic for this method or had imaginary modes came out at 0.3 to 4 times the measured value."}, "notes": ["The crystal is taken as perfectly ordered, and any mixing of its elements on one kind of site, as in a solid solution, would usually lower the conductivity, and greatly if their masses differ widely.", "Wavevectors q are in the reciprocal axes of the conventional cell.", "The values leave out spin–orbit coupling.", "The remaining notes are on the crystal's structure and ground state.", "r²SCAN+rVV10 puts Cu's and Ag's filled d levels too high, so such a compound's gap is typically 0.6 to 1.1 eV too narrow, and can close.", "With spin–orbit coupling a gap in r²SCAN+rVV10 is usually too narrow, so it needn't be nearer the real one than the gap without."], "caution": "Some of these results are doubtful; see the notes after them.", "values": {"conductivity_W_per_m_K": null}, "structure": {"cell": {"a": 12.749, "b": 4.339, "c": 8.032, "beta": 121.05}, "sites": [["Ba", "4i", 0.4572, 0, 0.7068], ["Cu", "4i", 0.2044, 0, 0.0657], ["Te", "4i", 0.1868, 0, 0.7189], ["S", "2a", 0, 0, 0]], "relaxed_in": "r²SCAN+rVV10", "starting_structure": "a calculated one from the Alexandria database"}, "ground_state": {"method": "r²SCAN+rVV10", "program": "dft", "energy_above_hull_meV_per_atom": 31, "magnetic_order": "none"}, "notes_on_the_results": {"notes": ["The conductivity isn't settled, since in displacements as large as thermal motion's at 600 K the cubic forces are 34.0% of the harmonic ones, and we trust force constants of the lattice at rest only up to 30%. The fitted force constants give no imaginary phonon.", "Its phonons' widths are on average 30.6% of their frequencies, counting none as over 100%, where we trust this perturbation theory only up to 8%. Without four-phonon scattering, whose calculated rates are unsure once they are so high, the mean width would be 10.6%. The solution itself came to 0.32 W/(m K), as a mean over directions. That and the figures below may be far off, and count as no values. In our tests, crystals that were too anharmonic mostly came out at 0.4 to 0.9 times their measured conductivities, but CuI at 4 times. The force constants were fitted to the forces in 206 randomly displaced supercells, with Born charges found by perturbation theory with r²SCAN.", "By direction, the solution came to 0.32 W/(m K) along a, 0.34 along b and 0.30 along c, and its principal values are 0.29, 0.32 and 0.34. The lowest lies 5° from the normal to a and b.", "The heat capacity is 1.51 MJ/(m³ K). In displacements as large as classical thermal motion's, the cubic forces are 34% of the harmonic ones. The strongest bonds set that figure, which says little of a loosely held atom. Over all the modes, most of which carry little heat, the phonons' widths are on average 30.6% of their frequencies, and would be 10.6% without four-phonon scattering. Four-phonon collisions make 48% of the scattering of those that carry the heat.", "Half of the heat is carried by phonons below 42 cm⁻¹, and nine tenths below 105, in a spectrum that reaches 278 and whose widest gap runs from 145 to 212. Half is carried by free paths of over 1.4 nm, in modes that hold 1.3% of the heat capacity. Half is carried by phonons that are faster than 1.7 km/s, and half by those that live longer than 0.85 ps. These medians follow whichever modes still carry the heat, so more scattering can raise them.", "By frequency, in steps of 20 cm⁻¹ from zero, the shares of the heat are 31, 18, 13, 17, 10, 5 and 2%, with 5% above 140. By branch, counted from the lowest at each wavevector, the first 6 carry 9, 33, 14, 4, 4 and 4%, and the other 15 together 32%.", "These are the 8 modes with the largest shares of the heat on this mesh of 1,530 wavevectors, each with its number of equivalent wavevectors, its frequency, speed and lifetime, and their joint share: branch 2 at q = (0, 0, 1/9), ×2, 11 cm⁻¹, 2.1 km/s, 45 ps, 7.3%; branch 3 at q = (0, 0, 1/9), ×2, 17 cm⁻¹, 3.2 km/s, 12 ps, 4.5%; branch 2 at q = (1/5, 0, −1/9), ×2, 12 cm⁻¹, 2.1 km/s, 16 ps, 2.7%; branch 2 at q = (1/5, 0, 0), ×2, 12 cm⁻¹, 1.9 km/s, 18 ps, 2.5%; branch 2 at q = (1/5, 1/17, −1/9), ×4, 18 cm⁻¹, 2.5 km/s, 4.7 ps, 1.8%; branch 3 at q = (1/5, 0, −1/9), ×2, 21 cm⁻¹, 3.7 km/s, 3.1 ps, 1.6%; branch 2 at q = (1/5, 1/17, 0), ×4, 19 cm⁻¹, 2.4 km/s, 3.4 ps, 1.2%; branch 2 at q = (0, 1/17, 1/9), ×4, 14 cm⁻¹, 2.0 km/s, 5.0 ps, 1.2%. The modes nearest Γ also stand for the longer waves that the mesh misses, so their shares, and those of the lowest frequencies, depend on the mesh. The four-phonon rates are sampled at random, so the lifetime and share of a mode that is scattered mostly that way can be far off.", "It would be 84% higher without four-phonon scattering, the same with one isotope of each element, and the same by relaxation times, which treat every collision as resisting the flow. Tunnelling between modes gives 54% of it, or 0.17 W/(m K), which is left out of the shares of the heat above. Our own correction for the longest sound waves, which phono3py's mesh samples poorly, gives 6% of the conductivity. In grains of 100 nm, whose walls scatter every phonon, it is 0.30 W/(m K), or 94% as much. That includes 0.17 W/(m K) of tunnelling, which was calculated again with the walls' scattering added to the modes' widths. Of the heat in those grains, tunnelling aside, half is carried below 50 cm⁻¹ and nine tenths below 109, and the lowest three branches carry 51%. With tunnelling, the conductivity within such a grain is 0.31 W/(m K) along a, 0.33 along b and 0.28 along c. Tunnelling isn't calculated again for the mean values without four-phonon scattering and with one isotope of each element, but is held at 0.17 W/(m K).", "By the fitted force constants, the lowest optical mode at Γ is 36 cm⁻¹, moving the atoms mostly along b, with 55% of its kinetic energy on Cu and 45% on Te; and the lowest mode of the waves that double the cell, at the zone-boundary point q = (1, 0, 0), is 21 cm⁻¹, moving the atoms mostly along b, with 46% of its kinetic energy on Cu, 43% on Te and 10% on Ba. Under 40 cm⁻¹ the fit can be off by tens of cm⁻¹, and can hide a weak instability. A mode can be low because its atoms are heavy, so these shares needn't show which atom is held most loosely.", "At 600 K its phonons are strongly damped. Heat then also shifts their frequencies, which is left out, and can change the value by a third or more.", "A separate calculation of its harmonic spectrum, by frozen waves, found no imaginary mode at its own wavevectors."]}, "run_times": {"this_property": ["Drawing of randomly displaced supercells: 2 s on 4 vCPUs (AMD EPYC).", "r²SCAN+rVV10 single point, 146 runs: from 8 s (28 atoms, 12 k-points) to 29 s (35 atoms, 12 k-points) on 16 vCPUs, summing to 28 min.", "r²SCAN+rVV10 single point, 64 runs: from 15 s (21 atoms, 8 k-points) to 24 s (28 atoms, 2×2×2 k-mesh) on 4 vCPUs (AMD EPYC), summing to 21 min.", "r²SCAN DFPT permittivity and Born charges with their ground state (7 atoms, 135 k-points, further k-points of its own for the field's response): 47 s on 16 vCPUs (AMD EPYC).", "phono3py and FourPhonon, phonon Boltzmann transport with three-phonon scattering and randomly sampled four-phonon processes, after a fit of force constants to given forces (7 atoms, 1,530 three-phonon q-points): 6.1 min on 16 vCPUs (AMD EPYC).", "Together these used 11 vCPU-hours."]}}